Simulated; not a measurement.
{"formula": "MgTi2In3", "space_group": "P4/mmm", "property": "magnetic moments under pressure", "method": {"name": "r²SCAN, from cells of slightly less and more volume with the shape and atoms relaxed, at 0 K", "program": "dft", "known_error": "In our tests of r²SCAN on three strongly magnetic metals, the net moment's fall with pressure was within 12% of the measured one in two of them, but three times too small in YFe₂, and in 29 crystals whose d ln m/d ln V was 1 or more, another meta-GGA found no magnetic order in half, and typically differed by a factor of two in the rest."}, "caution": "Some of these results are doubtful; see the notes after them.", "values": {"log_moment_slope_with_log_volume": 4.66, "hydrostatic_bulk_modulus_GPa": 78.0}, "structure": {"cell": {"a": 3.04, "c": 13.005}, "sites": [["Mg", "1a", 0, 0, 0], ["Ti", "2g", 0, 0, 0.3404], ["In", "1d", 0.5, 0.5, 0.5], ["In", "2h", 0.5, 0.5, 0.1782]], "relaxed_in": "r²SCAN", "starting_structure": "a calculated one from the Alexandria database"}, "ground_state": {"method": "r²SCAN", "program": "dft", "energy_above_hull_meV_per_atom": 44, "magnetic_order": "antiferromagnetic"}, "notes_on_the_results": {"notes": ["With 2% less and more volume (steps of 0.02 in ln V), and the shape and atoms relaxed, in the same magnetic order, the pressure changes by +1.64 and −1.48 GPa, which is a bulk modulus of 78.0 GPa. Each 1% of volume changes a by 0.30% and c by 0.40%.", "The integral of the spin density's size, which is 0.21 μB per atom, changes by −8.58% when squeezed and by +10.07% when stretched, so d ln m/d ln V is 4.66.", "Its elastic constants didn't settle whether the structure is mechanically stable, and these results are for it with its symmetry kept.", "The remaining notes are on the crystal's structure and ground state.", "Only some starts reach its moments, and DFT often gives such a metal moments that the real one lacks, so this one's may not be real."]}, "run_times": {"this_property": ["r²SCAN relaxation in a fixed cell, 7 runs (6 atoms, 768 k-points, spin-polarised): from 15 s (1 step) to 25 s (3 steps) on 16 vCPUs (AMD EPYC), summing to 2.4 min."]}}